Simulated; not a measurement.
{"formula": "Sc3TiCu2", "space_group": "P4mm", "property": "Bader charges", "method": {"name": "r²SCAN, with Bader's analysis of the density", "program": "our DFT code", "known_error": "In our tests on over 100 crystals, our DFT code's and VASP's mean charges of an element differed by 0.01 e in the median, and by about 0.3 e at most, in perchlorates, where our DFT code's match a calculation with all the electrons."}, "notes": ["Sites are numbered by element in the order of the structure's list, and are given only where an element's atoms differ by 0.05 e or more.", "A Bader charge is not an oxidation state: in a salt it's usually smaller, and in an alloy it also counts how the atoms share the space.", "Our own script averages the atoms' charges, and gives any maximum of the density on a bond between two like atoms of a non-metal or metalloid to those atoms.", "Electrons between the atoms, as in an electride, count as an atom's unless the density has a maximum there.", "The remaining notes are on the crystal's structure and ground state.", "r²SCAN can give a metal moments that are too large, or that the real one lacks, and can choose the wrong order."], "structure": {"cell": {"a": 3.168, "c": 11.174}, "sites": [["Sc", "1a", 0, 0, 0], ["Sc", "1a", 0, 0, 0.296], ["Sc", "1b", 0.5, 0.5, 0.5287], ["Ti", "1b", 0.5, 0.5, 0.8068], ["Cu", "1a", 0, 0, 0.6851], ["Cu", "1b", 0.5, 0.5, 0.146]], "relaxed_in": "r²SCAN", "starting_structure": "a calculated one from the Open Quantum Materials Database"}, "values": {"mean_charges_e": {"Sc": 1.05, "Ti": 0.38, "Cu": -1.77}, "charges_of_unlike_sites_e": {"Sc1": 1.28, "Sc2": 0.92, "Sc3": 0.95}, "mean_basin_volumes_Å3": {"Sc": 15.7, "Ti": 17.6, "Cu": 23.7}}, "ground_state": {"method": "r²SCAN", "program": "our DFT code", "energy_above_hull_meV_per_atom": 104, "magnetic_order": "ferromagnetic"}, "run_times": {"this_property": ["Our DFT code, r²SCAN single point with Bader charges (6 atoms, 968 k-points, spin-polarised): 2.2 min on 4 vCPUs (Intel Xeon)."]}}